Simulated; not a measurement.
{"formula": "Ca2IrN2", "space_group": "I4/mmm", "property": "altermagnetism and spin splitting", "method": {"name": "r²SCAN", "program": "dft", "known_error": "Its classing of a given order agreed with a second analysis for all 137 antiferromagnets in our tests, so it is as sure as the calculated order and structure."}, "notes": ["The values leave out spin–orbit coupling."], "caution": "The crystal's structure or ground state is in some doubt; see the notes after the results.", "values": {"is_altermagnet": false, "largest_spin_moment_within_a_sphere_μB": 0.19}, "structure": {"cell": {"a": 3.639, "c": 12.132}, "sites": [["Ca", "4e", 0, 0, 0.3521], ["Ir", "2a", 0, 0, 0], ["N", "4e", 0, 0, 0.1524]], "relaxed_in": "r²SCAN", "starting_structure": "a calculated one, made by putting other elements into a structure from the Materials Project or the Crystallography Open Database and relaxing it with the learned potential PET-OMat"}, "ground_state": {"method": "r²SCAN", "program": "dft", "energy_above_hull_meV_per_atom": 2, "magnetic_order": "antiferromagnetic"}, "notes_on_the_results": {"notes": ["In the calculated order, spins are parallel out to 5.15 Å, and opposed in all of the Ir–Ir pairs at 6.59 Å and in none at 7.28 Å. The real crystal's pattern can be another.", "It isn't an altermagnet, since a translation takes one spin's atoms to the other's, which makes the two spins' bands the same at every k-point. None of the orders that were searched is one.", "The remaining notes are on the crystal's structure and ground state.", "DFT often gives a metal weak moments that the real one lacks, so this one's may not be real."]}}